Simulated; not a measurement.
{"formula": "Sr2YPd4Ga3", "space_group": "P-4m2", "property": "electric field gradients and quadrupole couplings", "method": {"name": "r²SCAN", "program": "our DFT code", "known_error": "In our tests on 74 crystals, 83 quadrupole couplings of various elements lay typically 10% from the measured ones, and within 25% four times in five, though small ones can be far off."}, "notes": ["The gradients are for atoms at rest. Vzz is the tensor's principal value of largest size. A coupling is the size of eQVzz/h, for the isotope's tabulated quadrupole moment Q (Stone, IAEA, INDC(NDS)-0833, 2021). A site's number counts its element's sites in the structure's order."], "caution": "Some of these results are doubtful; see the notes after them.", "values": {"sites": {"Sr": {"Vzz_1e21_V_per_m2": 1.81, "asymmetry": 0.01, "isotope": "87Sr", "quadrupole_coupling_size_MHz": 13.4, "highest_NQR_line_MHz": 2.23}, "Y": {"Vzz_1e21_V_per_m2": 8.43, "asymmetry": 0.0}, "Pd1": {"Vzz_1e21_V_per_m2": 7.01, "asymmetry": 0.0, "isotope": "105Pd", "quadrupole_coupling_size_MHz": 112, "highest_NQR_line_MHz": 33.5}, "Pd2": {"Vzz_1e21_V_per_m2": 5.56, "asymmetry": 0.0, "isotope": "105Pd", "quadrupole_coupling_size_MHz": 88.8, "highest_NQR_line_MHz": 26.6}, "Pd3": {"Vzz_1e21_V_per_m2": 15.1, "asymmetry": 0.2, "isotope": "105Pd", "quadrupole_coupling_size_MHz": 242, "highest_NQR_line_MHz": 71.9}, "Ga1": {"Vzz_1e21_V_per_m2": 0.77, "asymmetry": 0.0, "Vzz_axis": "along c", "isotope": "69Ga", "quadrupole_coupling_size_MHz": 3.18, "highest_NQR_line_MHz": 1.59}, "Ga2": {"Vzz_1e21_V_per_m2": -3.71, "asymmetry": 0.08, "Vzz_axis": "along c (towards a neighbouring Pd)", "isotope": "69Ga", "quadrupole_coupling_size_MHz": 15.3, "highest_NQR_line_MHz": 7.68}}}, "structure": {"cell": {"a": 4.395, "c": 11.117}, "sites": [["Sr", "2g", 0, 0.5, 0.2732], ["Y", "1a", 0, 0, 0], ["Pd", "1c", 0.5, 0.5, 0.5], ["Pd", "1d", 0, 0, 0.5], ["Pd", "2g", 0, 0.5, 0.8442], ["Ga", "1b", 0.5, 0.5, 0], ["Ga", "2g", 0, 0.5, 0.614]], "relaxed_in": "r²SCAN", "starting_structure": "a calculated one from the Alexandria database"}, "ground_state": {"method": "r²SCAN", "program": "our DFT code", "energy_above_hull_meV_per_atom": 57, "magnetic_order": "none"}, "notes_on_the_results": {"notes": ["By Löwdin's projections, Ga1's p orbital along the axis of Vzz holds 0.81 electrons, and the two across it 0.81 each on average; Ga2's p orbital along the axis of Vzz holds 0.81 electrons, and the two across it 0.72 each on average. These counts move charge from anions to cations, so they compare only between sites with like neighbours, and to about 0.03 electron. In our tests an imbalance of under 0.2 electron followed the gradient poorly.", "The gradient at Pd1, Pd2 and Pd3 is what is left of large parts that cancel. In our repeats of gradients over 0.3 × 10²¹ V/m² that passed our other checks, our DFT code's and VASP's sizes differed by over a quarter at 3 of 36 sites of Pd and 12 of 55 of Pt.", "At Sr, Y, Pd1, Pd2 and Pd3, a coarser mesh of k-points may change the gradient by up to a quarter, or by 0.04 × 10²¹ V/m² where it is small."]}, "run_times": {"this_property": ["Our DFT code, r²SCAN single point with electric field gradients (10 atoms, 1,960 k-points): 33 s on 16 vCPUs (AMD EPYC).", "Our DFT code, r²SCAN single point with electric field gradients (10 atoms, 800 k-points): 59 s on 4 vCPUs (AMD EPYC).", "Our DFT code, r²SCAN single point (10 atoms, 384 k-points): 47 s on 4 vCPUs (AMD EPYC).", "Together these used 16 vCPU-minutes."]}}